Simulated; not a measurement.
{"molecule": "MoOCl(OiPr)", "what": "The cross section and rate for the ionisation of chloro(isopropoxo)oxomolybdenum by electrons, with its polarisability, in the gas", "formula": "C3H7ClMoO2", "ligands": {"OiPr": "isopropoxo"}, "about": "Each species is calculated as one molecule in vacuum, in its lowest form found. Molecules are chosen to fill series, and some have never been made.", "series": ["The ions of MoOClX, in the gas"], "method": {"structure": "The lowest form found of the neutral, a triplet, from starts that the learned potential OrbMol-v2 proposed. It was relaxed in ωB97X-D3(BJ), in PySCF.", "cross_section": "The binary-encounter-Bethe (BEB) model of Kim and Rudd (Phys. Rev. A 50, 3954), a formula with no fitted constant, on the binding and kinetic energies of Hartree–Fock orbitals from PySCF 2.15.1. Those are in def2-TZVP. The level with the largest share (86%) of the orbital that ωB97X-D3(BJ)'s ion lacks is moved to ωB97M-V's vertical ionisation energy, as is any that lies above that, and the others keep Hartree–Fock's energies, which are often too deep. The rates depend strongly on those levels, so they're rougher than the peak. It's the total over all the ions that a collision gives, but leaves out excitation followed by autoionisation. Orbitals of like energies are listed together. Atoms beyond Ne have that basis uncontracted, and SBKJC core potentials, after Huo and Kim (Chem. Phys. Lett. 319, 576). Ionisation from those cores is left out.", "on_G₀W₀'s_levels": "The same sum, on ωB97X-D3(BJ)'s orbitals in that basis, with their binding energies from PySCF's G₀W₀ (density-fitted, by analytic continuation), and with no level moved. Each estimates a band of the photoelectron spectrum, without spin–orbit coupling, though beyond about 20 eV a real band often breaks up into satellites. Levels that DFT puts deeper than 40 eV only keep DFT's energies, and are marked so. A level's make-up is Löwdin's, in the free atoms' orbitals. Each spin has levels of its own, which only roughly stand for the ion's multiplets.", "dipole_and_polarisability": "ωB97M-V without its VV10 term, in PySCF, with all electrons in x2c-TZVPPall and diffuse functions. The polarisability is the electronic part alone, from the dipole in small static fields."}, "checks_against_measurements": ["On 1 measured peak cross section of a transition metal's compound, BEB on Hartree–Fock's levels is off by 0.30 Å² (2.0%), but that is too few to judge. BEB on G₀W₀'s levels is off by 9.7%.", "The rates, and the cross sections away from the peak, aren't checked.", "On 23 measured first photoelectron bands of transition metals' compounds (mostly closed shells), G₀W₀ is off by a mean of 0.25 eV (2.6%) and at most 0.7 eV, which passes the limit of 5% that was set beforehand. Their deeper levels aren't checked.", "On 16 measured polarisabilities (of hydrides, halides, three metallocenes and OsO4), ωB97M-V is off by a mean of 0.31 Å³ (3.6%), which passes the limit of 6% that was set beforehand, as do its trends. It had no case like this one, so this counts as unchecked."], "vertical_ionisation_energy_eV": {"ωB97M-V": 8.54, "PBE0-D3(BJ)": 8.39, "r²SCAN-D4": 8.09, "B2GP-PLYP-D3(BJ)": 8.13, "CCSD(T)": 8.26}, "Hartree–Fock_orbitals_[binding_eV,kinetic_eV,electrons]": [[10.6, 53.6, 1, "moved to the ionisation energy"], [11.1, 47.6, 1], [12.2, 30.6, 2], [12.4, 25.0, 1], [12.6, 39.5, 3], [12.6, 47.7, 1], [13.6, 29.9, 1], [13.6, 40.4, 2], [14.3, 34.2, 1], [14.4, 41.7, 3], [14.7, 36.0, 1], [15.1, 40.8, 1], [15.1, 46.3, 1], [15.3, 28.4, 2], [15.6, 39.8, 1], [15.8, 47.0, 1], [16.1, 57.7, 3], [16.9, 37.4, 1], [17.2, 40.3, 1], [17.6, 38.6, 2], [18.5, 35.8, 2], [22.2, 41.3, 2], [26.0, 35.1, 2], [28.7, 40.3, 2], [28.8, 17.0, 2], [33.1, 81.3, 1], [34.8, 84.5, 1], [36.5, 70.4, 2], [49.9, 51.8, 1], [51.0, 50.2, 1], [53.5, 49.5, 1], [55.4, 49.9, 3], [83.1, 33.1, 1], [86.2, 32.7, 1], [306.4, 436.0, 6], [560.2, 794.5, 4]], "BEB_cross_section_Å²": {"10 eV": 0.0998, "12 eV": 0.273, "15 eV": 1.42, "20 eV": 4.99, "30 eV": 10.5, "50 eV": 15.5, "70 eV": 16.9, "100 eV": 16.9, "200 eV": 13.9, "500 eV": 8.35, "1000 eV": 5.12}, "its_peak": {"eV": 82, "Å²": 17.1}, "BEB_rate_coefficient_for_Maxwellian_electrons_m³_per_s": {"kT = 2 eV": {"value": 2.6e-16, "with_the_methods'_highest_and_lowest_ionisation_energies": [2.6e-16, 3e-16]}, "kT = 3 eV": {"value": 2.3e-15, "with_the_methods'_highest_and_lowest_ionisation_energies": [2.3e-15, 2.5e-15]}, "kT = 5 eV": {"value": 1.8e-14, "with_the_methods'_highest_and_lowest_ionisation_energies": [1.8e-14, 1.8e-14]}, "kT = 10 eV": {"value": 1e-13, "with_the_methods'_highest_and_lowest_ionisation_energies": [1e-13, 1e-13]}}, "on_G₀W₀'s_levels": {"G₀W₀_levels_[binding_eV,kinetic_eV,electrons,make-up]": [[8.5, 56.7, 1, "56% Mo 4d, 23% Cl 3p"], [9.1, 46.2, 1, "62% Mo 4d"], [11.2, 35.3, 2, "62% Cl 3p, 22% O 2p"], [11.2, 41.1, 1, "41% Cl 3p, 38% O 2p"], [11.5, 35.7, 1, "49% Cl 3p, 20% O 2p"], [11.5, 42.6, 1, "38% O 2p, 36% Cl 3p"], [11.6, 42.3, 2, "38% Cl 3p, 36% O 2p"], [12.3, 36.8, 2, "44% Cl 3p"], [12.4, 42.0, 1, "37% Cl 3p, 33% O 2p"], [13.4, 36.9, 2, "47% C 2p, 29% H 1s"], [13.4, 40.6, 1, "36% C 2p, 28% H 1s"], [13.4, 43.9, 2, "37% O 2p, 21% C 2p"], [13.6, 42.3, 1, "33% O 2p, 28% Cl 3p"], [13.6, 52.9, 2, "61% O 2p, 28% Mo 4d"], [14.2, 50.1, 2, "38% O 2p, 24% C 2p"], [14.4, 45.6, 2, "38% O 2p, 23% C 2p"], [14.5, 28.0, 2, "58% C 2p, 36% H 1s"], [15.5, 36.5, 2, "52% C 2p, 25% O 2p"], [16.3, 37.1, 2, "54% C 2p"], [17.0, 36.5, 2, "46% C 2p, 27% O 2p"], [20.0, 43.0, 2, "25% C 2s, 25% H 1s"], [23.1, 36.1, 2, "48% C 2s, 32% H 1s"], [24.2, 16.9, 1, "88% Cl 3s"], [24.4, 26.2, 1, "57% Cl 3s, 20% C 2s"], [24.6, 33.3, 1, "35% Cl 3s, 31% C 2s"], [25.0, 42.4, 1, "49% C 2s, 20% H 1s"], [27.7, 84.2, 1, "80% O 2s"], [28.3, 84.8, 1, "81% O 2s"], [30.9, 70.1, 2, "62% O 2s"], [45.9, 50.5, 2, "98% Mo 4p", "DFT's"], [48.1, 49.8, 4, "95% Mo 4p", "DFT's"], [74.3, 33.1, 2, "97% Mo 4s", "DFT's"], [280.5, 435.5, 6, "99% C 1s", "DFT's"], [523.8, 793.8, 4, "100% O 1s", "DFT's"]], "BEB_cross_section_Å²": {"10 eV": 0.155, "12 eV": 0.596, "15 eV": 2.57, "20 eV": 6.95, "30 eV": 13.2, "50 eV": 18.5, "70 eV": 19.9, "100 eV": 19.6, "200 eV": 15.8, "500 eV": 9.45, "1000 eV": 5.76}, "its_peak": {"eV": 78, "Å²": 19.9}, "BEB_rate_coefficient_for_Maxwellian_electrons_m³_per_s": {"kT = 2 eV": 4.3e-16, "kT = 3 eV": 3.6e-15, "kT = 5 eV": 2.5e-14, "kT = 10 eV": 1.3e-13}, "agreement": "Its first level, at 8.50 eV, is 1% below ωB97M-V's vertical ionisation energy. Its peak is 17% above that on Hartree–Fock's levels, and its rate at kT = 3 eV is 56% above theirs."}, "in_ωB97M-V": {"dipole_moment_D": 4.07, "mean_polarisability_Å³": 14.7}, "atoms_in_ωB97X-D3(BJ)_Å": "Mo 0.000 0.000 0.000; O 0.770 -0.987 -1.083; Cl -2.062 -0.659 0.750; C 1.797 3.008 -0.906; C 1.746 2.488 0.525; C 3.013 1.746 0.932; O 0.618 1.626 0.677; H 2.622 3.728 -1.028; H 0.855 3.511 -1.169; H 1.962 2.176 -1.611; H 1.576 3.331 1.217; H 3.193 0.895 0.253; H 3.887 2.414 0.882; H 2.925 1.365 1.960", "run_times": ["ωB97X-D3(BJ) relaxations of a neutral species, with its vibrations, and its single points in four functionals and with spin–orbit coupling, and its ions at that structure, its Hartree–Fock orbitals and its dipole in small fields, in PySCF (14 atoms): 1,779 s on 8 vCPUs (Intel Xeon).", "ωB97X-D3(BJ) single points of a neutral and its cation, with the neutral's Hartree–Fock orbitals and G0W0 levels, in PySCF (14 atoms): 218 s on 8 vCPUs (Intel Xeon)."]}